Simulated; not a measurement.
{"formula": "K2Ca2(CO3)3", "space_group": "R3", "property": "electronic permittivity and Born charges", "method": {"name": "HSE06 perturbation theory, with the ions held, on the structure from r²SCAN", "program": "dft", "known_error": "In our tests of HSE06 on 19 crystals without moments, the electronic permittivity was typically 2% from the measured one, and at worst 35% too low."}, "notes": ["The indices and the reflectance, at normal incidence, hold well below the gap and above the vibrations, and the polarisability is by Clausius and Mossotti's relation. A single permittivity is a mean over directions, and the single index and the reflectance follow from the mean electronic permittivity. The principal indices are listed lowest first, and the birefringence is their spread.", "Tensors have x along a and y in the plane of a and b, and a Born tensor is that of the atom at its site's listed position, with a row for each direction of the field. An element's sites are numbered in the structure's order.", "The structure's stability wasn't tested in HSE06.", "The remaining notes are on the crystal's structure and ground state.", "The gap in r²SCAN is typically 20 to 30% too narrow, by our tests."], "structure": {"cell": {"a": 13.024, "c": 8.598}, "sites": [["K", "3a", 0, 0, 0], ["K", "9b", 0.0175, 0.4361, 0.7522], ["Ca", "3a", 0, 0, 0.4236], ["Ca", "9b", 0.0603, 0.6033, 0.3038], ["C", "9b", 0.141, 0.668, 0.9262], ["C", "9b", 0.1945, 0.474, 0.4108], ["O", "9b", 0.0042, 0.7286, 0.1714], ["O", "9b", 0.0364, 0.2404, 0.7752], ["O", "9b", 0.0735, 0.8538, 0.3718], ["O", "9b", 0.1615, 0.0673, 0.6064], ["O", "9b", 0.1623, 0.0836, 0.2345], ["O", "9b", 0.2013, 0.7453, 0.515]], "relaxed_in": "r²SCAN", "starting_structure": "a measured one from the Crystallography Open Database"}, "values": {"electronic_permittivity": 2.43, "refractive_index": 1.56, "principal_refractive_indices": [1.555, 1.555, 1.572], "birefringence": 0.017, "reflectance_below_the_gap": 0.048, "electronic_polarisability_Å3_per_formula_unit": 16.3, "electronic_permittivity_tensor": [[2.42, 0, 0], [0, 2.42, 0], [0, 0, 2.47]], "born_charges_e": [{"site": "K1", "mean": 1.18, "tensor": [[1.11, -0.03, 0], [0.03, 1.11, 0], [0, 0, 1.32]]}, {"site": "K2", "mean": 1.22, "tensor": [[1.27, 0.02, -0.04], [-0.1, 1.19, 0.03], [-0.07, 0.07, 1.19]]}, {"site": "Ca1", "mean": 2.41, "tensor": [[2.39, 0, 0], [0, 2.39, 0], [0, 0, 2.47]]}, {"site": "Ca2", "mean": 2.42, "tensor": [[2.49, -0.11, 0.12], [0.16, 2.34, -0.12], [-0.01, 0.17, 2.42]]}, {"site": "C1", "mean": 2.13, "tensor": [[2.6, 0.84, 0.86], [0.74, 1.72, -0.89], [0.85, -1.04, 2.07]]}, {"site": "C2", "mean": 2.1, "tensor": [[3.14, 0.1, 0.02], [-0.09, 0.53, -0.75], [0.07, -0.6, 2.63]]}, {"site": "O1", "mean": -1.58, "tensor": [[-1.38, 0.58, 0.25], [0.51, -1.76, -0.72], [0.2, -0.78, -1.6]]}, {"site": "O2", "mean": -1.49, "tensor": [[-1.3, -0.69, 0.07], [-0.55, -2.06, -0.23], [0.05, -0.26, -1.11]]}, {"site": "O3", "mean": -1.52, "tensor": [[-1.39, -0.03, -0.48], [-0.05, -1.21, -0.46], [-0.5, -0.48, -1.94]]}, {"site": "O4", "mean": -1.51, "tensor": [[-1.16, 0.12, -0.6], [0.17, -1.26, 0.05], [-0.56, 0.07, -2.11]]}, {"site": "O5", "mean": -1.45, "tensor": [[-1.02, 0.12, 0.19], [0.16, -2.25, -0.12], [0.24, -0.16, -1.09]]}, {"site": "O6", "mean": -1.52, "tensor": [[-1.49, -0.41, 0.57], [-0.42, -1.32, 0.33], [0.54, 0.34, -1.74]]}]}, "ground_state": {"method": "r²SCAN", "program": "dft", "energy_above_hull_meV_per_atom": 7, "magnetic_order": "none"}, "run_times": {"this_property": ["HSE06 single point (32 atoms, 2×2×2 k-mesh): 17 s on 16 vCPUs (Intel Xeon).", "HSE06 DFPT permittivity and Born charges with their ground state (32 atoms, 2×2×2 k-mesh, further k-points of its own for the field's response): 1.7 min on 16 vCPUs (Intel Xeon).", "Together these used 32 vCPU-minutes."]}}